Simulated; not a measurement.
{"title": "Br₂ breaking its Br–Br bond, on bare bixbyite Y₂O₃(111)", "sort": "an etchant's dissociation", "process": "chemical etching, by neutral molecules or atoms in a vacuum, with no ions, light or solvent", "equation": "the surface + Br₂(g) → Br (on 1 O) + Br (on 3 Y)", "notation": "A star marks an atom that is bound to the rest of the solid, a dot a dangling bond, and (g) one molecule or atom in the gas.", "surface": "bare bixbyite Y₂O₃(111).", "molecules": ["Br₂, bromine"], "series": [{"series": "A molecule breaks one of its bonds on a bare surface (the surface: bare bixbyite Y₂O₃(111))", "what_changes": "the etchant", "here": "Br₂"}, {"series": "A molecule breaks one of its bonds on a bare surface (the etchant: Br₂)", "what_changes": "the surface and its site", "here": "bare bixbyite Y₂O₃(111)"}], "method": {"slab": "The slab was cut from the bulk crystal, with 3 trilayers, of which the lowest is held. Its back is bare and relaxed. For this record DFT relaxed all but the 40 held atoms of the slab's 120 (Y₄₈O₇₂), in a periodic cell of 14.97 by 14.97 Å at 120° (1.94 nm²) that is 25 Å high. The cell's sides and the held atoms' places were set beforehand, with our DFT code, another plane-wave PAW code.", "dft": "Plane-wave PAW DFT in VASP 6.6.1, with a cutoff of 500 eV, the Γ point alone, Gaussian smearing of 0.01 eV and a dipole correction. Each gas is one molecule in a box, at the same cutoff. The PAW datasets are VASP's Br_GW, O_GW_new and Y_sv, whose projectors are applied in real space on slabs. Structures were converged on r²SCAN+rVV10's own forces, to 0.03 eV/Å unless a doubt says otherwise, by our optimiser, in which a learned potential only chooses the next point. Each energy is then a single point from a fresh start, with its total moment held at a whole number. Where a closed shell on a slab had orbitals that polarise easily, or a narrow gap, a start with opposed moments was tried too, and a triplet if that won, if the gap was narrow or, in r²SCAN+rVV10, if one atom had filled and empty levels close together. A molecule with a small gap was tried at other total moments. Other methods began from r²SCAN+rVV10's moments, and on a slab kept an open shell's total. The lowest state is given, and that search can miss a lower one. The values in HSE06-D3(BJ), rev-vdW-DF2 and RPBE are such single points on r²SCAN+rVV10's structures, and not those methods' own minima or saddles. RPBE has no dispersion term, so can put a state that dispersion binds, as it does a large adsorbed molecule, far too high. Short launches in RPBE start each run, seed its spins, and print the charges of r²SCAN+rVV10's orbitals, which they then hold still. Their energies and forces, of which VASP can warn, aren't used. HSE06's exact exchange is on VASP's coarser grid (PRECFOCK = Fast), which by an estimate puts about 1% of such cases off by 0.02 to 0.05 eV, or over 10% of a small value.", "search": "Paths were searched with the potential PET-MAD (PET-MAD-S 1.6, learned from r²SCAN without spin), with D3(BJ) added. From 9 choices of reacting atoms it relaxed 80 poses with the bonds half made, tried to climb from 16 of them to saddles, and drove the bonds from 10 other starts, and found 8 paths, repeats included. One of the lowest paths was then tried in DFT. A lower path, or another reaction altogether, may exist. Any barrier between the gas and the path's start wasn't searched for in DFT. Beside those counts, a second search from 40 new starts, with another learned potential, offered DFT two further paths. The lowest product was also sought by a second search, from new starts.", "zero_point_terms": "They are harmonic, from the vibrations of 10 atoms at and around the reacting bonds, with all the others held. DFT's are from central differences of 0.03 Å, which soften the turning of an X–H, so that a free H₂'s or HF's reads up to about 200i cm⁻¹. "}, "known_errors": ["This sort of step hasn't been checked against measurements. Where 17 saddles from the same search were set against experiments, mostly for small molecules on silicon and metals, r²SCAN+rVV10's energy from the gas was off by 0.38 eV on average (70% of their mean size), and too low in 16. These checks, and any counts of repeated searches, are from calculations in our DFT code, another code. The quickest 26 of 28 steps that were searched afresh in both codes had the same sort of outcome, though in one a search found only a part of the path. Their r²SCAN+rVV10 barriers and other energies differed by a mean 0.018 eV (under 2%), and by at most 0.05 eV but for two reaction energies (0.13 and 0.28 eV), whose searches probably found different products. The other 2 weren't compared.", "In a random 44 steps with a whole barrier, a harder search from another seed moved that by a mean 0.04 eV (3%), and lowered no highest saddle by over 0.05 eV, but in two it found only a barrier 0.3 or 0.5 eV (5 or 48%) higher. Of eight with a partial or stray path, it lowered one by 1.05 eV (75% of those barriers' mean). Of 11 with no barrier, it gave a saddle in one. ", "Energies are electronic ones, extrapolated to no smearing, with no zero-point, thermal or entropy terms and no spin–orbit coupling. They hold for this slab and coverage, and the slab's size wasn't varied for this case."], "reacting_bonds": {"mechanism_searched": "One Br–Br bond parts. The halves were drawn towards open atoms of the surface, but are free to end anywhere, or to part further.", "site_and_mechanism": "with Br drawn to Y and Br to O", "bonds_to_break": ["Br121–Br122"], "pairs_that_the_search_drew_together": ["Y99–Br121", "O109–Br122"]}, "outcome": "No barrier was found along this path. DFT followed it downhill to the reacted state. It starts 0.22 eV below the reactants apart, with the gas's nearest atom 3.5 Å from one of the surface's. The lowest product found is another form of Br (on 1 O) + Br (on 3 Y).", "values": [{"quantity": "barrier from the path's start to its end", "definition": "No saddle was found, in r²SCAN+rVV10. The other methods didn't test that.", "eV": {"r²SCAN+rVV10": 0.0}}, {"quantity": "reaction energy", "definition": "The energy of the path's end less that of the reactants apart. It's negative where the step releases energy. The product is the minimum in which this path ends, and may not be the lowest.", "eV": {"r²SCAN+rVV10": -2.11, "HSE06-D3(BJ)": -2.22, "rev-vdW-DF2": -1.84, "RPBE": -1.09}, "agreement": "The slab's 3 methods with dispersion agree on the sign, and span 0.38 eV, or 18% of r²SCAN+rVV10's value. RPBE, without dispersion, has the same sign as r²SCAN+rVV10.", "zero_point_term_to_add_eV": {"r²SCAN+rVV10": 0.02}}, {"quantity": "reaction energy to the lowest product found", "definition": "The energy of the same bond's splitting, to the lowest product of a separate search over sites and conformers, which a learned potential proposed and DFT relaxed. No path to that product was calculated. This case's series take this value. Its route or site: with Br drawn to Y and Br to O. In it Y103 is bonded to O88, O115, O83, O85, O118 and Br121; O118 is bonded to Br122, Y100, Y95 and Y103; Br121 is bonded to Y103, Y99 and Y97; Br122 is bonded to O118.", "eV": {"r²SCAN+rVV10": -2.57, "HSE06-D3(BJ)": -2.69, "rev-vdW-DF2": -2.27, "RPBE": -1.49}, "agreement": "The slab's 3 methods with dispersion agree on the sign, and span 0.42 eV, or 16% of r²SCAN+rVV10's value. RPBE, without dispersion, has the same sign as r²SCAN+rVV10."}], "states": {"about": "All of these are r²SCAN+rVV10's, unless a key names another method. An atom's number is its place in the cell, and a bonded neighbour is any atom within about 1.3 times the sum of the covalent radii, which at a saddle can be a mere contact. Energies count from the surface before the step, with any arriving gas far away. A slab's gap and edges are those of the whole thin slab at its k-points, surface states and underside included, so they aren't the material's own. Where a molecule has no bound empty level, its LUMO is a state of its box. The dipole is the whole cell's, and is positive where its positive end is on top. Bader's charges are from VASP's smooth valence density, in basins that critic2 found, and in tests lay up to 0.23 e from those of our DFT code (about 6% of Si's, and 10% of H's). ", "in_order": [{"state": "the surface before the step", "is": "a minimum", "bonded_neighbours_Å": {"Y99": "O113 2.17, O77 2.19, O109 2.23, O88 2.27, O90 2.36", "O109": "Y99 2.23, Y107 2.24, Y106 2.24"}, "bader_charges_e": {"Y99": 2.19, "O109": -1.47}, "gap_eV": {"r²SCAN+rVV10": 3.49, "HSE06-D3(BJ)": 4.36}, "band_edges_from_the_vacuum_eV": {"r²SCAN+rVV10": {"highest_filled": -5.72, "lowest_empty": -2.22}, "HSE06-D3(BJ)": {"highest_filled": -6.38, "lowest_empty": -2.01}}, "dipole_e_Å": -0.02}, {"state": "the arriving gas", "is": "a molecule of Br₂", "lengths_Å": {"Br121–Br122": 2.29}, "bonded_neighbours_Å": {"Br121": "Br122 2.29", "Br122": "Br121 2.29"}, "bader_charges_e": {"Br121": 0.0, "Br122": 0.0}, "homo_lumo_gap_eV": {"r²SCAN+rVV10": 2.64, "HSE06-D3(BJ)": 3.7}}, {"state": "the path's start", "is": "no minimum, but the point from which DFT's free relaxation began, as the potential's search placed it", "energy_eV": -0.22, "lengths_Å": {"Br121–Br122": 2.29, "Y99–Br121": 5.04, "O109–Br122": 3.54}}, {"state": "the path's end", "is": "a minimum", "energy_eV": -2.11, "lengths_Å": {"Br121–Br122": 4.26, "Y99–Br121": 2.98, "O109–Br122": 1.85}, "bonded_neighbours_Å": {"Y99": "O113 2.15, O90 2.20, O77 2.25, O88 2.28, O109 2.51, Br121 2.98", "O109": "Br122 1.85, Y106 2.41, Y107 2.43, Y99 2.51", "Br121": "Y99 2.98, Y103 3.10, Y97 3.11", "Br122": "O109 1.85, Y107 3.24, Y106 3.39"}, "bader_charges_e": {"Y99": 2.19, "O109": -1.03, "Br121": -0.79, "Br122": 0.2, "sum over the atoms from the gas": -0.59}, "gap_eV": {"r²SCAN+rVV10": 1.88, "HSE06-D3(BJ)": 3.1}, "dipole_e_Å": -0.28, "other_bonds_since_the_reactants": "Y97–Br121, Y103–Br121, Y106–Br122 and Y107–Br122 formed"}]}, "structures": {"about": "Positions in Å of the reacting groups and the atoms that hold them, with the vacuum along +z. The minima and saddles are r²SCAN+rVV10's. The slab is periodic in its plane, so two bonded atoms may be printed a cell apart.", "the path's start": "O77 7.14 0.07 10.84; O88 9.46 0.76 12.42; O90 7.80 -2.21 12.68; Y97 9.66 -3.42 12.79; Y99 7.38 0.08 13.03; Y103 11.56 0.19 13.16; Y106 9.37 3.01 13.24; Y107 5.39 3.36 13.24; O109 7.30 2.25 13.63; O113 5.50 -0.83 13.59; Br121 6.97 -0.80 17.97; Br122 7.36 1.25 17.03", "the path's end": "O77 7.17 0.05 10.88; O88 9.44 0.86 12.41; O90 7.72 -2.30 12.53; Y97 9.68 -3.35 12.88; Y99 7.53 -0.18 13.09; Y103 11.51 0.14 13.28; Y106 9.49 3.04 13.23; Y107 5.25 3.44 13.22; O109 7.28 2.22 13.77; O113 5.54 -0.83 13.56; Br121 9.42 -1.22 15.14; Br122 7.17 2.37 15.61"}, "run_times": ["search for the step's paths with the learned potential PET-MAD and D3(BJ) (122 atoms): 1,159 s on 16 vCPUs (AMD EPYC).", "starts for a second search with the learned potential PET-MAD and D3(BJ) (122 atoms): 435 s on 8 vCPUs (AMD EPYC).", "searches for saddles and their ends with a learned potential, and not DFT (122 atoms): 57 s on one shared H100.", "single points on a second search's paths with the learned potential PET-MAD and D3(BJ) (122 atoms): 79 s on 4 vCPUs (Intel Xeon).", "r²SCAN+rVV10 relaxation in VASP, with the learned potential PET-MAD choosing the steps, 5 runs (120 to 122 atoms): 621 to 24,659 s each on 32 vCPUs (AMD EPYC, Intel Xeon).", "r²SCAN+rVV10 single point in VASP, after a rough start in RPBE, 7 runs (120 to 122 atoms): 508 to 19,511 s each on 32 vCPUs (AMD EPYC, Intel Xeon).", "r²SCAN+rVV10 relaxation of a molecule in VASP, with the learned potential PET-MAD choosing the steps (2 atoms): 223 s on 8 vCPUs (AMD EPYC).", "r²SCAN+rVV10 single point of a molecule in VASP, after a rough start in RPBE (2 atoms): 199 s on 8 vCPUs (AMD EPYC).", "r²SCAN+rVV10 search for saddles and their ends in VASP, with the learned potential PET-MAD choosing the steps (122 atoms): 5,382 s on 32 vCPUs (AMD EPYC).", "search for the lowest product with the learned potential PET-MAD and D3(BJ) (122 atoms): 280 s on 16 vCPUs (AMD EPYC).", "first guesses at the step's saddles with the learned potential PET-MAD and D3(BJ) (122 atoms): 270 s on 16 vCPUs (Intel Xeon).", "relaxations with a learned potential, and not DFT (122 atoms): 38 s on one shared H100.", "checks of the proposed structures with the learned potential PET-MAD and D3(BJ) (122 atoms): 31 s on 8 vCPUs (AMD EPYC).", "rev-vdW-DF2 single point in VASP, after a rough start in RPBE, 3 runs (120 to 122 atoms): 494 to 681 s each on 16 vCPUs (Intel Xeon).", "RPBE single point in VASP, after a rough start in RPBE, 3 runs (120 to 122 atoms): 422 to 483 s each on 16 vCPUs (Intel Xeon).", "HSE06-D3(BJ) single point in VASP, after a rough start in RPBE, 3 runs (120 to 122 atoms): 1,695 to 3,403 s each on 32 vCPUs (AMD EPYC, Intel Xeon).", "rev-vdW-DF2 single point of a molecule in VASP, after a rough start in RPBE (2 atoms): 129 s on 8 vCPUs (Intel Xeon).", "RPBE single point of a molecule in VASP, after a rough start in RPBE (2 atoms): 41 s on 8 vCPUs (AMD EPYC).", "HSE06-D3(BJ) single point of a molecule in VASP, after a rough start in RPBE (2 atoms): 54 s on 8 vCPUs (Intel Xeon).", "r²SCAN+rVV10 force constants by finite differences in VASP, 2 runs (120 to 122 atoms): 8,846 to 10,100 s each on 32 vCPUs (AMD EPYC).", "r²SCAN+rVV10 force constants by finite differences in VASP (2 atoms): 281 s on 8 vCPUs (AMD EPYC)."]}